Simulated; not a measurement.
{"formula": "NbNi9As2", "space_group": "P4/mmm", "property": "Bader charges", "method": {"name": "r²SCAN, with Bader's analysis of the density", "program": "our DFT code", "known_error": "In our tests on over 100 crystals, our DFT code's and VASP's mean charges of an element differed by 0.01 e in the median, and by about 0.3 e at most, in perchlorates, where our DFT code's match a calculation with all the electrons."}, "notes": ["Sites are numbered by element in the order of the structure's list, and are given only where an element's atoms differ by 0.05 e or more.", "A Bader charge is not an oxidation state: in a salt it's usually smaller, and in an alloy it also counts how the atoms share the space.", "Our own script averages the atoms' charges, and gives any maximum of the density on a bond between two like atoms of a non-metal or metalloid to those atoms.", "Electrons between the atoms, as in an electride, count as an atom's unless the density has a maximum there."], "caution": "The crystal's structure or ground state is in some doubt; see the notes after the results.", "structure": {"cell": {"a": 3.578, "c": 10.825}, "sites": [["Nb", "1a", 0, 0, 0], ["Ni", "1c", 0.5, 0.5, 0], ["Ni", "2e", 0, 0.5, 0.5], ["Ni", "2h", 0.5, 0.5, 0.3347], ["Ni", "4i", 0, 0.5, 0.1681], ["As", "2g", 0, 0, 0.3377]], "relaxed_in": "r²SCAN", "starting_structure": "a calculated one from the Alexandria database"}, "values": {"mean_charges_e": {"Nb": 1.29, "Ni": -0.09, "As": -0.25}, "charges_of_unlike_sites_e": {"Ni1": -0.38, "Ni2": 0.08, "Ni3": 0.06, "Ni4": -0.17}, "mean_basin_volumes_Å3": {"Nb": 11.9, "Ni": 10.9, "As": 14.5}}, "ground_state": {"method": "r²SCAN", "program": "our DFT code", "energy_above_hull_meV_per_atom": 65, "magnetic_order": "ferromagnetic", "kind_of_order_is_decided_in_this_method": false}, "notes_on_the_results": {"notes": ["The remaining notes are on the crystal's structure and ground state.", "The magnetic order is undecided, since the lowest states are too close to rank with confidence. DFT often gives a metal weak moments that the real one lacks, so this one's may not be real."]}, "run_times": {"this_property": ["Our DFT code, r²SCAN single point with Bader charges (12 atoms, 784 k-points, spin-polarised): 88 s on 16 vCPUs (Intel Xeon)."]}}